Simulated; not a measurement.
{"subject": "A step of wet etching: the Si–O bond of SiF₃–OSiH₃, attacked in water by H₃O⁺ (hydrolysis), with 2 further water molecules", "context": "The cluster is a free molecule that stands for one site of SiO₂, with no lattice to hold it. The etchant is met in acid baths. Clusters and etchants are crossed systematically, so this needn't be a workable etch, and one step's rate isn't a film's etch rate.", "cluster_smiles": "F[Si:1](F)(F)[O:2][SiH3]", "etchant_smiles": "[OH3+:3]", "numbered_atoms": "1 is the centre, 2 leaves it, and 3 or an atom like it attacks. Protons on N, O, S and halogens are free to move, so the names are of the starting forms.", "total_charge": 1, "method": {"search": "A learned potential (OrbMol-v2), with a correction for the solvent that we fitted to DFT, searched at random for the complexes, intermediates and saddles, with protons passing directly or by way of the other molecules. It kept only paths on which the named etchant breaks the named bond, though a water may bind the centre too, and which leave the cluster's other bonds whole. So an attack by another of the molecules, on another bond or on a capping group may be faster. Most of that search ran on a quicker network that we taught to copy the potential, which then refined the lowest. All structures are closed shells, so no path by way of radicals, or of the solid's own electrons and holes, was searched.", "structures_and_vibrations": "B3LYP-D4 in PySCF, in a C-PCM continuum of water with SMD's radii (but at least 2 Å for metals), then converged the lowest candidates, followed each saddle downhill to both its ends by relaxations in short steps, and gave the vibrations, by differences of its forces. Its basis is def2-SVP on H to F, and def2-TZVP on heavier atoms without the main groups' f functions, with diffuse functions on N, chalcogens and halogens. Every structure, vibration and energy here is from DFT or beyond. ", "energies": "Final energies are single points by PySCF, in the def2-TZVPD basis with density fitting, in SMD's continuum of water at 25 °C, with SMD18's radii for Br and I and at least 2 Å for each metal. Elements past Kr have def2's scalar-relativistic core potentials, and there is no other relativity, no spin–orbit coupling and no counterpoise correction. The second continuum is C-PCM, with 1.2 times the van der Waals radii (1.32 Å for H, and at least 2.4 Å for metals) and no surface tensions. The values in a vacuum are on the same structures. There most ions with two or more negative charges don't bind their last electrons, which only the basis holds in. CCSD(T) is a composite estimate of its basis limit in a vacuum, with ωB97M-V's solvation energy added: Hartree–Fock in quadruple zeta, MP2's correlation extrapolated from triple and quadruple zeta (both by PySCF), and Psi4's DLPNO-CCSD(T) less its local MP2 in triple zeta, with its normal cut-offs, but for a tight one on pairs and looser ones on triples. The bases are jun-cc-pV(n+d)Z for H, B to F and Al to Cl, cc-pwCVnZ for the d block, and aug-cc-pwCVnZ less its highest diffuse shell for the heavier p block, with core potentials from Cu on. The d block's outer cores and the heavier p block's d shells are correlated, and other cores are frozen. On 14 small reactions of ours, the local approximation was 0.014 eV (0.6% of their mean size) from canonical CCSD(T) on average, and at most 0.04 eV (3%), and bound every complex a little too weakly.", "charges_and_bond_orders": "Charges, Wiberg's bond orders (both in intrinsic atomic orbitals) and frontier levels are ωB97M-V's in SMD. Atoms are numbered by their lines in that point's own structure, and angles are in degrees.", "free_energies": "A free energy adds to each method's energy the zero-point and thermal terms of a rigid rotor and harmonic oscillator, with Grimme's free-rotor entropy for soft modes, at 1 mol/L. Each state is the lowest arrangement that was found for it, with no symmetry number or entropy of conformers, so values are for one bond. Changes of conformer and of hydrogen bonds, the moves of protons away from an intermediate's centre or within the reactants' and products' complexes, and a metal's uptake of water are all taken to be fast.", "barriers_and_rates": "The barrier is the largest rise in free energy along the path, from the separate reactants, their complex, or any intermediate that is reached before that rise's top. B3LYP-D4, with estimated thermal terms, judges which minima off the path are so reached. But where such a minimum seemed deep enough to raise the barrier, and its way in lay within about 30 kJ/mol of that top, ωB97M-V at 25 °C settles it for all methods. Every method's barrier is along the path that is lowest by ωB97M-V, which needn't be its own lowest. Rates are Eyring's, with no tunnelling or recrossing. The continuum is that of pure water at 25 °C at every temperature, which is a rough stand-in for a hot or concentrated bath, and its own entropy is counted in the energy. Bringing molecules together costs a gas's entropy here, so a barrier from the separate reactants probably grows too fast with temperature, by roughly 15 kJ/mol in 100 K, and these rates give no reliable activation energy."}, "known_errors": "These calculations missed their check against measurements, in every method. On 31 measured rates of molecules in water, ωB97M-V's barriers are 13 kJ/mol (17%) off on average, which is over a hundredfold in rate. It orders 49 of 53 clearly different pairs of molecules' rates rightly, but its differences are about as far off as the measured ones are large. Against 19 etch rates of Si, Ge and their compounds, each taken as one site's barrier, it's 27 kJ/mol (30%) off, and orders only 16 of 21 clear pairs rightly, so it doesn't predict selectivities. Its 22 activation energies are 30 kJ/mol (51%) too low on average. No molecule tested an oxidation, fluoride's attack on Si, or any bond of Si or Ge but Si–O, and nothing tested HfO₂, ZrO₂, a low-k film or any III–V compound but AlN. For Si–O bonds, ωB97M-V's barriers are 13 kJ/mol (19%) too high on average for four methylsiloxanes with H₃O⁺ and OH⁻, but 30 (30%) too low against six etch rates of silica. H₃O⁺ has to stay beside the bond, and one of its own few waters attacks, so its barrier is probably higher than in a bath. Water's own path also runs in such a bath, so a barrier above water's doesn't mean that this etchant slows the step. In our own tests, three new searches in place of the one, with an earlier and less thorough way of following them up, moved 102 barriers by 4 kJ/mol (6%) on average, 13 of them by over 10, and by at most 26. Converging and vibrating the structures again in a triple-zeta basis on every atom moved 21 smaller cases' barriers by 1.2 kJ/mol (1.4%) on average, and by at most 4. The forces leave out the grid's response. Adding it, on a finer grid, moved 34 structures' free energies by 0.3 kJ/mol on average (0.4% of a typical barrier), and by at most 3.", "separate_reactants": {"about": "The zero of every level is the cluster alone at 1 mol/L, and the etchant together with its waters at 1 mol/L, each in the continuum.", "cluster": {"centre": "Si2", "centre's_charge": 2.16, "centre's_neighbours": [{"atoms": "Si2–O5", "group": "O(Si), which leaves", "length_ang": 1.569, "bond_order": 0.81, "charge": -1.02, "hydrogen_bonds_accepted": 0}, {"atoms": "Si2–F1", "group": "F", "length_ang": 1.585, "bond_order": 0.66, "charge": -0.57, "hydrogen_bonds_accepted": 0, "angle_from_the_leaving_atom": 112}, {"atoms": "Si2–F3", "group": "F", "length_ang": 1.586, "bond_order": 0.66, "charge": -0.57, "hydrogen_bonds_accepted": 0, "angle_from_the_leaving_atom": 112}, {"atoms": "Si2–F4", "group": "F", "length_ang": 1.586, "bond_order": 0.66, "charge": -0.57, "hydrogen_bonds_accepted": 0, "angle_from_the_leaving_atom": 112}], "highest_filled_eV": -11.712, "lowest_empty_eV": 0.612}, "etchant_with_its_waters": {"molecules": "H₃O⁺ + 2 H₂O", "highest_filled_eV": -12.399}}, "mechanism": "associative: the centre takes a new group, and the bond breaks afterwards", "lowest_path_found": [{"point": "the reactants' complex", "molecules": "Si₂H₃OF₃ + H₃O⁺ + 2 H₂O", "free_energy_at_25_C_kJ_per_mol": {"ωB97M-V": 29.9, "PBE0-D3(BJ)": 30.0, "r²SCAN-D4": 28.4, "LC-ωPBE-D3(BJ)": 30.5, "CCSD(T)": 33.3, "ωB97M-V in C-PCM": 36.2}, "energy_without_thermal_terms_by_ωB97M-V_kJ_per_mol": -19.1, "centre": "Si2", "centre's_charge": 2.13, "centre's_neighbours": [{"atoms": "Si2–O5", "group": "O(Si), which leaves", "length_ang": 1.573, "bond_order": 0.8, "charge": -1.02, "hydrogen_bonds_accepted": 0}, {"atoms": "Si2–F1", "group": "F", "length_ang": 1.585, "bond_order": 0.66, "charge": -0.56, "hydrogen_bonds_accepted": 0, "angle_from_the_leaving_atom": 114}, {"atoms": "Si2–F3", "group": "F", "length_ang": 1.585, "bond_order": 0.66, "charge": -0.57, "hydrogen_bonds_accepted": 0, "angle_from_the_leaving_atom": 114}, {"atoms": "Si2–F4", "group": "F", "length_ang": 1.591, "bond_order": 0.65, "charge": -0.57, "hydrogen_bonds_accepted": 0, "angle_from_the_leaving_atom": 110}], "imaginary_modes_counted_as_real_per_cm": ["39i"]}, {"point": "saddle 1", "what": "Between the two ends of its descents, Si2–O7 forms.", "unstable_mode_per_cm": "23, which isn't imaginary", "that_mode_mostly_changes": ["Si2–O7"], "free_energy_at_25_C_kJ_per_mol": {"ωB97M-V": 59.5, "PBE0-D3(BJ)": 65.0, "r²SCAN-D4": 61.5, "LC-ωPBE-D3(BJ)": 65.8, "CCSD(T)": 65.2, "ωB97M-V in C-PCM": 71.9}, "energy_without_thermal_terms_by_ωB97M-V_kJ_per_mol": -0.9, "centre": "Si2", "centre's_charge": 2.09, "centre's_neighbours": [{"atoms": "Si2–O5", "group": "O(Si), which leaves", "length_ang": 1.589, "bond_order": 0.79, "charge": -1.02, "hydrogen_bonds_accepted": 0}, {"atoms": "Si2–F1", "group": "F", "length_ang": 1.613, "bond_order": 0.62, "charge": -0.59, "hydrogen_bonds_accepted": 0, "angle_from_the_leaving_atom": 103}, {"atoms": "Si2–F3", "group": "F", "length_ang": 1.607, "bond_order": 0.62, "charge": -0.56, "hydrogen_bonds_accepted": 1, "angle_from_the_leaving_atom": 117}, {"atoms": "Si2–F4", "group": "F", "length_ang": 1.592, "bond_order": 0.65, "charge": -0.57, "hydrogen_bonds_accepted": 0, "angle_from_the_leaving_atom": 120}, {"atoms": "Si2–O7", "group": "OH₂", "length_ang": 2.38, "bond_order": 0.18, "charge": -0.74, "hydrogen_bonds_accepted": 0, "angle_from_the_leaving_atom": 82}]}, {"point": "intermediate 1", "what": "an adduct", "molecules": "Si₂H₅O₂F₃ + H₃O⁺ + H₂O", "free_energy_at_25_C_kJ_per_mol": {"ωB97M-V": 56.1, "PBE0-D3(BJ)": 59.6, "r²SCAN-D4": 56.0, "LC-ωPBE-D3(BJ)": 58.4, "CCSD(T)": 63.0, "ωB97M-V in C-PCM": 75.9}, "energy_without_thermal_terms_by_ωB97M-V_kJ_per_mol": -12.8, "centre": "Si2", "centre's_charge": 2.05, "centre's_neighbours": [{"atoms": "Si2–O5", "group": "O(Si), which leaves", "length_ang": 1.657, "bond_order": 0.67, "charge": -1.0, "hydrogen_bonds_accepted": 1}, {"atoms": "Si2–F1", "group": "F", "length_ang": 1.659, "bond_order": 0.56, "charge": -0.61, "hydrogen_bonds_accepted": 0, "angle_from_the_leaving_atom": 95}, {"atoms": "Si2–F3", "group": "F", "length_ang": 1.614, "bond_order": 0.62, "charge": -0.58, "hydrogen_bonds_accepted": 0, "angle_from_the_leaving_atom": 118}, {"atoms": "Si2–F4", "group": "F", "length_ang": 1.615, "bond_order": 0.62, "charge": -0.58, "hydrogen_bonds_accepted": 0, "angle_from_the_leaving_atom": 118}, {"atoms": "Si2–O9", "group": "OH₂", "length_ang": 1.891, "bond_order": 0.4, "charge": -0.68, "hydrogen_bonds_accepted": 0, "angle_from_the_leaving_atom": 91}]}, {"point": "saddle 2", "what": "Between the two ends of its descents, H15 moves from O8 to O5 and H19 moves from O9 to O7.", "unstable_mode_per_cm": "148i", "that_mode_mostly_changes": ["O9–H19", "O5–H15", "O7–H19", "O8–H15"], "free_energy_at_25_C_kJ_per_mol": {"ωB97M-V": 68.2, "PBE0-D3(BJ)": 66.9, "r²SCAN-D4": 60.0, "LC-ωPBE-D3(BJ)": 65.0, "CCSD(T)": 79.6, "ωB97M-V in C-PCM": 90.7}, "energy_without_thermal_terms_by_ωB97M-V_kJ_per_mol": 15.3, "centre": "Si2", "centre's_charge": 2.04, "centre's_neighbours": [{"atoms": "Si2–O5", "group": "O(Si), which leaves", "length_ang": 1.768, "bond_order": 0.51, "charge": -0.95, "hydrogen_bonds_accepted": 1}, {"atoms": "Si2–F1", "group": "F", "length_ang": 1.623, "bond_order": 0.61, "charge": -0.59, "hydrogen_bonds_accepted": 0, "angle_from_the_leaving_atom": 90}, {"atoms": "Si2–F3", "group": "F", "length_ang": 1.67, "bond_order": 0.56, "charge": -0.63, "hydrogen_bonds_accepted": 0, "angle_from_the_leaving_atom": 178}, {"atoms": "Si2–F4", "group": "F", "length_ang": 1.632, "bond_order": 0.6, "charge": -0.58, "hydrogen_bonds_accepted": 0, "angle_from_the_leaving_atom": 89}, {"atoms": "Si2–O9", "group": "OH", "length_ang": 1.697, "bond_order": 0.62, "charge": -0.78, "hydrogen_bonds_accepted": 1, "angle_from_the_leaving_atom": 88}], "other_changing_bonds": [{"atoms": "O5–H15", "length_ang": 1.318, "bond_order": 0.31}, {"atoms": "O7–H19", "length_ang": 1.15, "bond_order": 0.47}, {"atoms": "O8–H15", "length_ang": 1.122, "bond_order": 0.51}, {"atoms": "O9–H19", "length_ang": 1.269, "bond_order": 0.35}]}, {"point": "intermediate 2", "what": "an adduct", "molecules": "Si₂H₅O₂F₃ + H₃O⁺ + H₂O", "free_energy_at_25_C_kJ_per_mol": {"ωB97M-V": 62.4, "PBE0-D3(BJ)": 65.2, "r²SCAN-D4": 62.4, "LC-ωPBE-D3(BJ)": 64.0, "CCSD(T)": 70.0, "ωB97M-V in C-PCM": 77.6}, "energy_without_thermal_terms_by_ωB97M-V_kJ_per_mol": -6.5, "centre": "Si2", "centre's_charge": 2.05, "centre's_neighbours": [{"atoms": "Si2–O5", "group": "OH(Si), which leaves", "length_ang": 1.886, "bond_order": 0.4, "charge": -0.83, "hydrogen_bonds_accepted": 0}, {"atoms": "Si2–F1", "group": "F", "length_ang": 1.614, "bond_order": 0.62, "charge": -0.58, "hydrogen_bonds_accepted": 0, "angle_from_the_leaving_atom": 87}, {"atoms": "Si2–F3", "group": "F", "length_ang": 1.621, "bond_order": 0.6, "charge": -0.58, "hydrogen_bonds_accepted": 0, "angle_from_the_leaving_atom": 85}, {"atoms": "Si2–F4", "group": "F", "length_ang": 1.652, "bond_order": 0.57, "charge": -0.62, "hydrogen_bonds_accepted": 0, "angle_from_the_leaving_atom": 177}, {"atoms": "Si2–O8", "group": "OH", "length_ang": 1.66, "bond_order": 0.69, "charge": -0.85, "hydrogen_bonds_accepted": 1, "angle_from_the_leaving_atom": 87}]}, {"point": "saddle 3", "what": "Between the two ends of its descents, Si2–O5 breaks.", "unstable_mode_per_cm": "128i", "that_mode_mostly_changes": ["Si2–O5"], "free_energy_at_25_C_kJ_per_mol": {"ωB97M-V": 62.1, "PBE0-D3(BJ)": 66.2, "r²SCAN-D4": 62.1, "LC-ωPBE-D3(BJ)": 67.0, "CCSD(T)": 68.1, "ωB97M-V in C-PCM": 69.0}, "energy_without_thermal_terms_by_ωB97M-V_kJ_per_mol": 7.9, "note": "By ωB97M-V, with the thermal terms, it lies under a neighbouring minimum, and so is no barrier from that side.", "centre": "Si2", "centre's_charge": 2.08, "centre's_neighbours": [{"atoms": "Si2–O5", "group": "OH(Si), which leaves", "length_ang": 2.222, "bond_order": 0.23, "charge": -0.84, "hydrogen_bonds_accepted": 0}, {"atoms": "Si2–F1", "group": "F", "length_ang": 1.593, "bond_order": 0.65, "charge": -0.57, "hydrogen_bonds_accepted": 0, "angle_from_the_leaving_atom": 81}, {"atoms": "Si2–F3", "group": "F", "length_ang": 1.621, "bond_order": 0.6, "charge": -0.59, "hydrogen_bonds_accepted": 1, "angle_from_the_leaving_atom": 178}, {"atoms": "Si2–F4", "group": "F", "length_ang": 1.597, "bond_order": 0.64, "charge": -0.56, "hydrogen_bonds_accepted": 0, "angle_from_the_leaving_atom": 80}, {"atoms": "Si2–O8", "group": "OH", "length_ang": 1.628, "bond_order": 0.75, "charge": -0.85, "hydrogen_bonds_accepted": 1, "angle_from_the_leaving_atom": 83}]}, {"point": "the products' complex", "molecules": "SiHOF₃ + SiH₄O + H₃O⁺ + H₂O", "energy_without_thermal_terms_by_ωB97M-V_kJ_per_mol": -4.0, "centre": "Si2", "centre's_charge": 2.15, "centre's_neighbours": [{"atoms": "Si2–O5", "group": "OH(Si), which leaves", "length_ang": 4.036, "bond_order": 0, "charge": -0.85, "hydrogen_bonds_accepted": 1}, {"atoms": "Si2–F1", "group": "F", "length_ang": 1.586, "bond_order": 0.66, "charge": -0.57, "hydrogen_bonds_accepted": 0}, {"atoms": "Si2–F3", "group": "F", "length_ang": 1.586, "bond_order": 0.66, "charge": -0.57, "hydrogen_bonds_accepted": 0}, {"atoms": "Si2–F4", "group": "F", "length_ang": 1.583, "bond_order": 0.66, "charge": -0.57, "hydrogen_bonds_accepted": 0}, {"atoms": "Si2–O9", "group": "OH", "length_ang": 1.589, "bond_order": 0.82, "charge": -0.9, "hydrogen_bonds_accepted": 1}], "imaginary_modes_counted_as_real_per_cm": ["6i"]}], "barrier": {"range_over_the_methods_kJ_per_mol": 28.3, "that_range_as_percent_of_ωB97M-V's_barrier": 42, "by_ωB97M-V_it_runs": "from the separate reactants to saddle 2", "its_parts_by_ωB97M-V_kJ_per_mol": {"energy_in_a_vacuum": 126.8, "the_continuum": -111.5, "zero_point_energy": 0.2, "thermal_enthalpy": -3.6, "minus_T_times_entropy": 56.3}, "the_same_rise_by_the_structures'_B3LYP-D4_kJ_per_mol": 68.0}, "rates": [{"celsius": 25, "barrier_by_ωB97M-V_kJ_per_mol": 68.2, "log10_of_the_rate_per_second_with_1_mol_per_L_of_etchant": {"ωB97M-V": 0.9, "PBE0-D3(BJ)": 1.1, "r²SCAN-D4": 1.9, "LC-ωPBE-D3(BJ)": 1.1, "CCSD(T)": -1.1, "ωB97M-V in C-PCM": -3.1}, "log10_of_the_dilute_rate_constant_from_the_separate_reactants_by_ωB97M-V_L_per_mol_s": 0.9}, {"celsius": 80, "barrier_by_ωB97M-V_kJ_per_mol": 78.2, "log10_of_the_rate_per_second_with_1_mol_per_L_of_etchant": {"ωB97M-V": 1.3, "PBE0-D3(BJ)": 1.5, "r²SCAN-D4": 2.1, "LC-ωPBE-D3(BJ)": 1.6, "CCSD(T)": -0.4, "ωB97M-V in C-PCM": -2.0}}, {"celsius": 160, "barrier_by_ωB97M-V_kJ_per_mol": 92.7, "log10_of_the_rate_per_second_with_1_mol_per_L_of_etchant": {"ωB97M-V": 1.8, "PBE0-D3(BJ)": 1.9, "r²SCAN-D4": 2.4, "LC-ωPBE-D3(BJ)": 2.2, "CCSD(T)": 0.4, "ωB97M-V in C-PCM": -0.9}}], "net_reaction": {"about": "That bond's reaction with the neutral reagent, between separate molecules in the continuum with no explicit water, each at 1 mol/L but for water, which is pure. Against eight measured equilibria, ωB97M-V's net reactions are 28 kJ/mol (109%) too favourable for the four in which HF replaces a borate's OH, and 6 (47%) off on average for the rest.", "smiles": "F[Si](F)(F)O[SiH3] + O >> O[SiH3] + O[Si](F)(F)F", "free_energy_at_25_C_kJ_per_mol": {"ωB97M-V": 1.5, "PBE0-D3(BJ)": 1.7, "r²SCAN-D4": 0.1, "LC-ωPBE-D3(BJ)": 3.7, "CCSD(T)": 4.0, "ωB97M-V in C-PCM": 2.2}, "energy_without_thermal_terms_by_ωB97M-V_kJ_per_mol": 16.2}, "other_saddles_or_held_points": {"about": "These are the structures' own B3LYP-D4 energies, with no thermal terms, above the reactants' complex. None is on the paths above.", "list": [{"between": ["intermediate 1", "an adduct"], "is_a_saddle": true, "energy_kJ_per_mol": 50.6, "changing_bonds_ang": ["O–H 2.44"]}, {"between": ["the products' complex", "an adduct"], "is_a_saddle": true, "energy_kJ_per_mol": 69.7, "changing_bonds_ang": ["Si–O 1.93", "O–H 1.23", "O–H 1.19"]}]}, "starts_in_the_search": 10288, "doubts": ["Some of these results are doubtful; see the notes after them."], "series": ["Si–OSiH₃, with OH or F on the centre, in which what changes is the number of F groups on the centre", "Si–OSiH₃, with F or OSiH₃ on the centre, in which what changes is the number of OSiH₃ groups on the centre", "SiF₃ bound to another Si through O, in which what changes is the group that leaves", "Si–OSiH₃, with F or CH₃ on the centre, in which what changes is the number of CH₃ groups on the centre", "SiF₃ bound to SiH₃ through a bridge, in which what changes is the bridge", "SiF₃–OSiH₃ with each etchant"], "structures_ang": {"the separate cluster": ["F -0.840 -1.371 2.127", "Si -1.008 -0.107 1.184", "F -0.867 1.173 2.108", "F -2.503 -0.129 0.655", "O 0.038 -0.112 0.014", "Si 1.081 0.096 -1.262", "H 1.416 1.532 -1.351", "H 0.395 -0.367 -2.486", "H 2.287 -0.714 -0.989"], "the reactants' complex": ["F -1.619 0.240 1.486", "Si -0.735 -1.062 1.669", "F 0.167 -0.877 2.960", "F -1.776 -2.205 2.045", "O 0.068 -1.481 0.382", "Si 1.290 -1.814 -0.691", "O 1.013 1.334 1.118", "O -1.903 0.559 -1.742", "O 0.208 1.836 -1.228", "H 1.596 -3.257 -0.600", "H 0.799 -1.461 -2.040", "H 2.472 -1.003 -0.331", "H 1.979 1.241 1.159", "H 0.794 2.028 1.761", "H 0.537 1.672 -0.255", "H -2.520 0.538 -0.992", "H -1.720 -0.373 -1.949", "H 0.023 2.785 -1.339", "H -0.672 1.301 -1.411"], "saddle 1": ["F -2.054 -2.597 -1.225", "Si -1.003 -1.373 -1.254", "F 0.170 -2.050 -0.388", "F -0.690 -1.337 -2.814", "O -1.820 -0.190 -0.577", "Si -2.076 1.428 -0.291", "O 0.659 0.321 -1.422", "O 1.715 1.044 1.100", "O 1.132 -1.161 2.058", "H -2.019 2.167 -1.570", "H -3.421 1.535 0.311", "H -1.050 1.926 0.650", "H 1.421 -0.193 1.690", "H 1.360 0.121 -2.062", "H 1.123 0.584 -0.598", "H 2.645 1.308 1.214", "H 1.178 1.767 1.469", "H 0.818 -1.682 1.285", "H 1.913 -1.618 2.425"], "intermediate 1": ["F -0.600 2.630 -1.327", "Si -0.137 1.716 -0.022", "F -1.638 1.655 0.567", "F 0.953 2.813 0.445", "O 0.402 0.432 -0.920", "Si 0.814 0.399 -2.560", "O 0.163 -2.036 0.057", "O -0.995 -1.399 2.223", "O 0.326 0.827 1.582", "H 1.454 -0.919 -2.756", "H -0.403 0.513 -3.389", "H 1.762 1.497 -2.843", "H 0.293 -1.110 -0.327", "H -0.363 -1.915 0.938", "H -0.382 -2.551 -0.570", "H -0.738 -1.864 3.039", "H -1.967 -1.366 2.221", "H -0.209 0.045 1.904", "H 1.266 0.630 1.740"], "saddle 2": ["F 1.547 0.283 2.126", "Si 0.004 -0.084 1.780", "F -0.127 -1.032 3.149", "F -1.182 0.894 2.326", "O 0.092 0.877 0.299", "Si -0.934 2.102 -0.227", "O -0.316 -1.651 -1.596", "O 1.833 0.285 -1.301", "O -0.313 -1.442 0.813", "H -0.465 2.435 -1.590", "H -0.820 3.281 0.658", "H -2.327 1.609 -0.267", "H -0.355 -2.592 -1.851", "H -1.097 -1.216 -1.988", "H 1.065 0.564 -0.532", "H 1.501 -0.522 -1.747", "H 2.674 0.051 -0.866", "H -0.436 -2.294 1.265", "H -0.343 -1.550 -0.451"], "intermediate 2": ["F 1.742 -0.811 1.664", "Si 1.676 -0.914 0.055", "F 1.377 -2.351 -0.633", "F 3.311 -1.088 -0.105", "O -0.200 -0.808 0.227", "Si -1.391 -1.813 -0.494", "O -1.128 1.321 1.447", "O 1.594 0.484 -0.838", "O -0.136 2.361 -0.699", "H -2.663 -1.142 -0.160", "H -1.143 -1.836 -1.947", "H -1.304 -3.154 0.111", "H -0.699 1.587 2.279", "H -0.554 -0.036 0.776", "H -2.085 1.327 1.619", "H 2.446 0.818 -1.165", "H 0.559 1.615 -0.843", "H -0.634 2.095 0.149", "H -0.768 2.344 -1.444"], "saddle 3": ["F 0.973 -2.173 0.182", "Si 0.064 -0.941 -0.262", "F 0.810 -0.585 -1.657", "F -1.363 -1.337 -0.859", "O -0.992 -1.475 1.618", "Si -2.658 -1.719 1.833", "O 1.596 2.572 -0.443", "O 0.253 0.499 0.471", "O 2.193 1.757 -2.705", "H -3.068 -2.962 1.147", "H -3.321 -0.540 1.246", "H -2.891 -1.817 3.289", "H 1.783 0.873 -2.732", "H 1.086 1.804 -0.036", "H 1.875 2.264 -1.433", "H -0.116 0.621 1.362", "H 1.766 2.266 -3.416", "H 2.405 2.704 0.086", "H -0.395 -1.812 2.310"], "the products' complex": ["F -2.249 0.323 -2.963", "Si -2.156 1.018 -1.541", "F -3.648 1.157 -1.019", "F -1.597 2.483 -1.764", "O 1.260 0.641 0.575", "Si 2.432 1.794 0.261", "O 1.197 -1.768 1.294", "O -1.168 -2.216 0.331", "O -1.197 0.261 -0.526", "H 1.972 3.119 0.737", "H 2.711 1.854 -1.193", "H 3.624 1.347 1.010", "H 1.217 -1.859 2.265", "H 1.310 -0.761 1.051", "H 0.377 0.688 0.135", "H -1.212 -2.902 -0.358", "H -1.863 -2.441 0.974", "H -1.280 -0.701 -0.240", "H 0.268 -2.036 0.969"]}, "notes_on_the_results": {"doubts": ["For saddle 1: the surface is so flat that the vibrations don't confirm it as a saddle."]}, "run_times": ["search by a learned potential (OrbMol-v2) plus a model of solvation, 2 runs (10 to 19 atoms): 163 to 1,224 s each on 16 vCPUs (AMD EPYC).", "convergence of saddles, with the descents to their ends, by B3LYP-D4 in C-PCM water, in PySCF, 7 runs (19 atoms): 268 to 828 s each on 8 vCPUs (AMD EPYC, Intel Xeon).", "relaxation of the lowest candidates by B3LYP-D4 in C-PCM water, in PySCF, 4 runs (19 atoms): 229 to 357 s each on 8 vCPUs (AMD EPYC, Intel Xeon).", "vibrations by B3LYP-D4 in C-PCM water, in PySCF, 7 runs (19 atoms): 183 to 482 s each on 16 vCPUs (AMD EPYC, Intel Xeon).", "def2-TZVPD single points in PySCF, in four functionals in SMD water, and in ωB97M-V also in C-PCM and a vacuum, 14 runs (3 to 19 atoms): 18 to 513 s each on 4 vCPUs (AMD EPYC, Intel Xeon).", "search by a learned potential (OrbMol-v2) plus a model of solvation, 4 runs (3 to 9 atoms): 10 to 175 s each on 4 vCPUs (AMD EPYC).", "relaxation of the lowest candidates by B3LYP-D4 in C-PCM water, in PySCF, 5 runs (3 to 10 atoms): 16 to 142 s each on 4 vCPUs (AMD EPYC, Intel Xeon).", "vibrations by B3LYP-D4 in C-PCM water, in PySCF, 5 runs (3 to 10 atoms): 7 to 130 s each on 4 vCPUs (AMD EPYC)."]}